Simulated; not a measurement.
{"material": "amorphous SiO₂/largely crystalline HfO₂ with an oxide layer of 50% Bi and 50% Zr", "family": "dipole layers between amorphous silica and largely crystalline hafnia", "design": {"dopant": "Bi", "codopant": "Zr", "share": 50}, "added_cations_1e14_per_cm2": {"Bi": 3.63, "Zr": 3.63}, "method": "Learned potentials made this structure. NEP89 quenched the two films, and PET-MAD relaxed them, and then, with every mass set to 25 u, melted the middle of the stack at 5000 K, held it at 3200 K for 4.5 ps, cooled it to 1400 K in 9 ps and then to 100 K, and relaxed it. r²SCAN at 500 eV (PAW, Γ point, dipole correction) then relaxed it for up to 12 steps, towards 0.12 eV/Å. Atoms tagged 0 stayed where the potentials put them, and those tagged 2 moved as one body. The undoped stacks' and crystalline oxides' values were calculated beforehand in the DFT code, with the same PAW files. A threshold shift is the vacuum step of a blank, which is the same stack with a layer of HfO₂, less this stack's.", "check_against_measurements": "This method missed its check: for six elements, differences between mean shifts were 0.32 V off, where 0.25 was allowed and predicting no change gives 0.44. That supports a large change's direction, and not its size. The other quantities are unchecked. No measured shift was compared for Bi. No measured shift was compared for Zr.", "limits": "There is no silicon channel, gate metal or fixed charge, and the layer was put at the interface by hand. The potentials have no explicit long-range electrostatics. PET-MAD's energies favour large dipoles more than r²SCAN's do, so it probably exaggerates differences between layers. The slab's free faces can set its gap. The melt's height is fixed by an assumed volume for each oxide, which the added thickness mostly repeats.", "note": "This is one small glass. Its step scatters from glass to glass by 0.6 to 1.2 V, depending on the layer, so only the mean of many is a prediction. A state's shares are as the DFT code divides it among the atoms, and another division would give other shares.", "zero_of_the_shifts": "The blank only adds HfO₂ to HfO₂, which should shift nothing, yet its vacuum step lies 0.26 ± 0.05 V from that of the stack with no layer, for an unknown cause. So the zero of these shifts is unsure by about that much, and those from the blank were mostly more negative than the measured ones.", "threshold_shift_of_all_cells_V": {"mean": -0.333, "standard_error": 0.068, "cells": 127, "mean_from_the_stack_with_no_layer": -0.069}, "r2SCAN": {"vacuum_step_hafnia_less_silica_eV": -2.076, "slab_gap_eV": 4.085, "highest_filled_state_shares": {"O": 0.86, "Si": 0.01, "Hf": 0.03, "Zr": 0.01, "Bi": 0.09}, "lowest_empty_state_shares": {"O": 0.38, "Si": 0.0, "Hf": 0.27, "Zr": 0.15, "Bi": 0.2}, "threshold_shift_V": 0.416, "largest_force_left_eV_per_angstrom": 0.03, "dopants": {"Bi": {"effective_coordination_number": 3.4, "oxygen_bond_angstrom": 2.187, "share_of_its_oxygens_on_Si": 0.36, "share_of_its_oxygens_on_Hf": 0.57}, "Zr": {"effective_coordination_number": 5.72, "oxygen_bond_angstrom": 2.096, "share_of_its_oxygens_on_Si": 0.2, "share_of_its_oxygens_on_Hf": 0.7}}, "Si_O_Si_bridges": 42, "oxygens_on_one_Si": 12, "O_O_bonds": 0}, "structure_from_the_learned_potentials": {"cell_angstrom": [10.5, 10.5, 29.0], "elements": "O O O O O O Si O O O O Si O Si O O O O O O Si Si O O O Si O O Si Si O O Si O O O Si Si O O O Si O Si O Si O O O O O Si Si Si O O Si Si O Si O Si O Si O O O Si O O O Si O Hf Hf O O Hf O Hf Hf O O Hf O O Hf O O O O O Hf Hf Hf O O O O O O Hf O Hf O O O Hf O Hf O Hf Hf Hf O O Hf O O O O O O Hf O O O O O O O O Hf O O O Hf Hf O O Hf Hf O O Zr O O O O O O O O Zr O Bi Zr O O Bi O Bi Zr Bi O O", "tags": "0111001010010010101010111001010000101100101101000110011100100100110111011222112211222222211111112221222212221112211111212111122211211221212221111111111111111111111111", "positions_angstrom": [[5.513, 0.102, 5.373], [9.532, 0.784, 9.724], [0.306, 6.375, 12.598], [6.482, 6.844, 9.906], [1.048, 9.253, 6.137], [4.401, 6.578, 8.261], [4.359, 3.622, 9.521], [0.268, 1.223, 5.332], [6.052, 2.224, 16.059], [9.171, 1.807, 7.318], [7.974, 6.078, 5.204], [2.638, 0.811, 14.521], [6.774, 4.021, 6.182], [9.333, 6.546, 7.946], [6.843, 1.62, 11.905], [2.059, 8.61, 8.45], [8.16, 8.107, 11.423], [5.366, 3.629, 8.264], [9.175, 6.582, 9.549], [2.837, 3.448, 8.824], [5.248, 7.598, 9.182], [8.251, 4.642, 5.982], [4.419, 4.73, 10.754], [8.073, 5.503, 11.691], [4.251, 1.038, 14.687], [6.03, 10.327, 8.387], [4.247, 4.987, 6.219], [6.278, 0.122, 9.937], [10.263, 1.562, 8.47], [2.526, 8.446, 9.987], [8.074, 7.434, 7.391], [4.642, 2.486, 5.965], [9.298, 1.867, 5.698], [9.106, 3.44, 5.26], [8.61, 10.144, 12.94], [2.879, 0.58, 5.872], [5.59, 1.132, 11.026], [1.495, 5.96, 11.602], [4.71, 0.629, 7.846], [7.489, 8.835, 5.277], [4.848, 2.31, 10.269], [4.408, 0.924, 6.256], [2.812, 5.782, 12.522], [2.688, 0.61, 11.541], [7.22, 0.104, 7.334], [4.275, 5.091, 12.375], [5.75, 8.758, 8.15], [9.016, 5.047, 7.372], [2.831, 7.26, 6.316], [2.08, 1.977, 10.88], [2.132, 9.817, 10.757], [1.318, 0.357, 6.252], [1.547, 7.996, 7.043], [1.633, 3.243, 9.924], [4.362, 3.823, 13.394], [1.299, 4.55, 10.813], [7.268, 7.373, 5.957], [4.265, 6.544, 6.639], [6.261, 8.766, 13.204], [5.257, 3.793, 6.651], [1.049, 0.831, 7.789], [5.261, 7.632, 13.817], [5.643, 7.14, 5.997], [7.098, 10.354, 5.722], [4.295, 0.453, 11.748], [4.137, 8.23, 10.192], [0.276, 7.023, 7.325], [7.875, 8.716, 12.888], [5.295, 6.277, 12.895], [0.289, 2.961, 9.102], [8.124, 0.929, 5.06], [7.943, 6.71, 10.623], [4.041, 5.606, 18.348], [0.472, 1.847, 23.509], [0.472, 7.102, 23.508], [5.725, 3.0, 23.931], [0.501, 2.048, 18.141], [4.24, 3.068, 15.251], [9.226, 8.251, 23.932], [9.223, 9.687, 22.404], [0.374, 0.606, 19.767], [0.334, 7.575, 18.254], [2.217, 8.249, 23.934], [7.472, 7.103, 23.513], [7.472, 0.597, 21.923], [3.971, 0.597, 21.921], [2.222, 4.436, 22.411], [5.722, 8.251, 23.94], [9.222, 5.809, 23.881], [3.413, 3.062, 17.297], [9.142, 3.388, 16.638], [6.03, 9.984, 20.295], [7.64, 8.73, 19.306], [2.028, 8.482, 18.496], [7.17, 1.446, 19.877], [0.33, 4.873, 18.29], [7.476, 3.324, 22.116], [3.972, 5.849, 21.926], [0.475, 5.84, 21.928], [7.193, 0.383, 18.228], [0.474, 3.314, 22.119], [3.972, 7.1, 23.512], [5.719, 0.559, 23.878], [2.221, 9.684, 22.402], [2.039, 10.326, 15.631], [0.472, 8.564, 22.109], [2.225, 5.807, 23.882], [5.724, 4.44, 22.407], [8.419, 7.677, 14.039], [3.811, 3.489, 19.291], [6.204, 7.244, 19.752], [5.722, 9.688, 22.408], [9.226, 4.438, 22.41], [7.35, 5.525, 19.694], [8.766, 7.092, 19.776], [9.198, 4.66, 20.277], [2.207, 1.325, 17.267], [5.503, 4.719, 20.274], [2.22, 2.996, 23.939], [2.202, 2.279, 15.22], [3.972, 3.322, 22.122], [9.976, 6.285, 15.56], [2.654, 1.687, 19.403], [4.182, 6.699, 20.013], [7.678, 5.147, 14.999], [9.221, 0.557, 23.876], [3.973, 8.571, 22.123], [0.472, 0.59, 21.924], [1.119, 10.221, 18.086], [9.236, 1.877, 20.015], [7.471, 5.85, 21.928], [5.778, 7.291, 15.385], [4.251, 6.3, 16.484], [9.222, 2.999, 23.936], [5.72, 5.809, 23.88], [2.433, 4.4, 20.316], [7.472, 1.853, 23.505], [0.227, 6.246, 19.707], [7.471, 8.571, 22.122], [2.221, 0.554, 23.875], [3.971, 1.849, 23.507], [9.574, 3.361, 18.646], [2.118, 9.849, 20.32], [2.137, 7.053, 20.0], [4.067, 0.132, 19.746], [5.23, 2.001, 19.8], [1.732, 7.173, 10.562], [2.746, 5.736, 15.364], [2.06, 0.557, 13.047], [4.048, 8.566, 19.155], [7.742, 8.43, 17.358], [3.779, 8.246, 13.984], [10.05, 3.942, 13.896], [7.188, 3.911, 16.537], [5.251, 4.619, 16.058], [5.859, 0.14, 16.465], [9.124, 5.574, 13.419], [9.245, 9.807, 20.165], [7.433, 5.697, 17.61], [0.483, 4.375, 15.791], [2.935, 7.922, 16.757], [1.925, 7.784, 14.86], [8.06, 6.968, 16.026], [8.926, 1.338, 11.728], [4.083, 0.354, 17.646], [7.437, 3.348, 18.719]]}, "structure_after_r2SCAN": {"cell_angstrom": [10.5, 10.5, 29.0], "elements": "O O O O O O Si O O O O Si O Si O O O O O O Si Si O O O Si O O Si Si O O Si O O O Si Si O O O Si O Si O Si O O O O O Si Si Si O O Si Si O Si O Si O Si O O O Si O O O Si O Hf Hf O O Hf O Hf Hf O O Hf O O Hf O O O O O Hf Hf Hf O O O O O O Hf O Hf O O O Hf O Hf O Hf Hf Hf O O Hf O O O O O O Hf O O O O O O O O Hf O O O Hf Hf O O Hf Hf O O Zr O O O O O O O O Zr O Bi Zr O O Bi O Bi Zr Bi O O", "tags": "0111001010010010101010111001010000101100101101000110011100100100110111011222112211222222211111112221222212221112211111212111122211211221212221111111111111111111111111", "positions_angstrom": [[5.513, 0.102, 5.373], [9.539, 0.779, 9.719], [0.339, 6.382, 12.528], [6.489, 6.831, 9.866], [1.048, 9.253, 6.137], [4.401, 6.578, 8.261], [4.357, 3.631, 9.509], [0.268, 1.223, 5.332], [6.148, 2.171, 15.863], [9.171, 1.807, 7.318], [7.974, 6.078, 5.204], [2.706, 0.748, 14.387], [6.774, 4.021, 6.182], [9.333, 6.546, 7.946], [6.832, 1.579, 11.951], [2.059, 8.61, 8.45], [8.188, 8.121, 11.336], [5.366, 3.629, 8.264], [9.203, 6.571, 9.538], [2.837, 3.448, 8.824], [5.252, 7.596, 9.174], [8.251, 4.642, 5.982], [4.414, 4.795, 10.678], [8.06, 5.489, 11.612], [4.318, 0.982, 14.518], [6.03, 10.327, 8.387], [4.247, 4.987, 6.219], [6.304, 0.16, 9.921], [10.263, 1.562, 8.47], [2.535, 8.397, 9.966], [8.074, 7.434, 7.391], [4.642, 2.486, 5.965], [9.298, 1.867, 5.698], [9.106, 3.44, 5.26], [8.7, 10.14, 12.874], [2.879, 0.58, 5.872], [5.597, 1.141, 11.022], [1.524, 5.925, 11.549], [4.71, 0.629, 7.846], [7.489, 8.835, 5.277], [4.878, 2.368, 10.317], [4.408, 0.924, 6.256], [2.841, 5.81, 12.482], [2.674, 0.558, 11.456], [7.22, 0.104, 7.334], [4.304, 5.122, 12.292], [5.75, 8.758, 8.15], [9.016, 5.047, 7.372], [2.831, 7.26, 6.316], [2.061, 1.909, 10.795], [2.096, 9.739, 10.746], [1.318, 0.357, 6.252], [1.547, 7.996, 7.043], [1.63, 3.212, 9.898], [4.406, 3.823, 13.262], [1.319, 4.483, 10.841], [7.268, 7.373, 5.957], [4.265, 6.544, 6.639], [6.32, 8.797, 13.108], [5.257, 3.793, 6.651], [1.049, 0.831, 7.789], [5.321, 7.653, 13.698], [5.643, 7.14, 5.997], [7.098, 10.354, 5.722], [4.279, 0.418, 11.654], [4.147, 8.216, 10.195], [0.276, 7.023, 7.325], [7.935, 8.731, 12.801], [5.341, 6.297, 12.784], [0.276, 2.973, 9.084], [8.124, 0.929, 5.06], [7.948, 6.715, 10.57], [4.134, 5.528, 18.169], [0.578, 1.759, 23.3], [0.578, 7.014, 23.299], [5.831, 2.912, 23.722], [0.615, 1.986, 17.973], [4.319, 3.014, 15.096], [9.332, 8.163, 23.723], [9.329, 9.598, 22.195], [0.458, 0.534, 19.574], [0.424, 7.492, 18.052], [2.323, 8.161, 23.725], [7.578, 7.015, 23.304], [7.578, 0.509, 21.714], [4.077, 0.509, 21.712], [2.328, 4.348, 22.202], [5.829, 8.163, 23.731], [9.329, 5.721, 23.672], [3.529, 2.987, 17.128], [9.224, 3.316, 16.432], [6.138, 9.896, 20.087], [7.73, 8.642, 19.139], [2.105, 8.415, 18.32], [7.275, 1.38, 19.67], [0.426, 4.79, 18.07], [7.582, 3.236, 21.907], [4.078, 5.76, 21.717], [0.581, 5.752, 21.719], [7.304, 0.334, 18.023], [0.58, 3.226, 21.91], [4.078, 7.011, 23.303], [5.825, 0.471, 23.669], [2.327, 9.596, 22.194], [2.128, 10.256, 15.498], [0.578, 8.476, 21.9], [2.331, 5.719, 23.673], [5.83, 4.352, 22.198], [8.466, 7.667, 13.929], [3.919, 3.412, 19.111], [6.302, 7.158, 19.575], [5.828, 9.6, 22.2], [9.332, 4.35, 22.201], [7.451, 5.44, 19.499], [8.865, 7.005, 19.577], [9.307, 4.573, 20.071], [2.308, 1.253, 17.101], [5.607, 4.626, 20.076], [2.326, 2.908, 23.73], [2.281, 2.217, 15.085], [4.079, 3.234, 21.913], [10.05, 6.218, 15.392], [2.775, 1.602, 19.214], [4.274, 6.63, 19.817], [7.74, 5.126, 14.841], [9.327, 0.469, 23.667], [4.079, 8.483, 21.914], [0.578, 0.502, 21.716], [1.194, 10.15, 17.906], [9.328, 1.807, 19.816], [7.577, 5.762, 21.719], [5.837, 7.279, 15.253], [4.328, 6.247, 16.317], [9.329, 2.911, 23.727], [5.826, 5.721, 23.672], [2.525, 4.318, 20.114], [7.579, 1.765, 23.296], [0.333, 6.151, 19.492], [7.578, 8.483, 21.913], [2.327, 0.466, 23.666], [4.077, 1.761, 23.298], [9.673, 3.28, 18.431], [2.222, 9.77, 20.116], [2.228, 6.975, 19.814], [4.18, 0.047, 19.54], [5.337, 1.916, 19.604], [1.76, 7.084, 10.463], [2.83, 5.676, 15.21], [2.045, 0.525, 12.956], [4.147, 8.482, 18.953], [7.786, 8.38, 17.195], [3.838, 8.268, 13.849], [10.075, 3.874, 13.7], [7.265, 3.856, 16.352], [5.339, 4.567, 15.884], [5.978, 0.078, 16.256], [9.157, 5.529, 13.287], [9.348, 9.724, 19.971], [7.52, 5.636, 17.433], [0.554, 4.308, 15.578], [3.01, 7.854, 16.593], [1.996, 7.731, 14.695], [8.158, 6.929, 15.881], [8.935, 1.368, 11.699], [4.202, 0.273, 17.457], [7.528, 3.283, 18.521]]}, "run_times": ["melt and quench of 2 cells with the learned potential PET-MAD, 64 runs (166 atoms): 2,964 to 5,564 s each on 4 vCPUs (AMD EPYC).", "r²SCAN relaxation, 128 runs (166 atoms): 110 to 725 s each on 16 vCPUs (AMD EPYC, Intel Xeon).", "HSE06 single point, 4 runs (166 atoms): 494 to 808 s each on 16 vCPUs (AMD EPYC, Intel Xeon)."]}